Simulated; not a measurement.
{"formula": "CaPtH6", "space_group": "R-3m", "property": "relaxed structure and formation energy", "method": {"name": "r²SCAN", "program": "dft", "known_error": "On compounds other than oxides and halides in our tests, it missed measured formation enthalpies by 0.06 eV per atom and volumes by 1.6% on average. Its competing phases and elements may have used any of our builds. Put on one zero, their energies agreed within 0.13 meV per atom in nine of ten, but about one magnetic run in fifty ended in another state."}, "notes": ["A learned potential took the relaxation's first steps, and DFT finished it. No distortion of lower symmetry was looked for, except any that an order of spins or orbitals brings, so the crystal may be unstable against one.", "The values with spin–orbit coupling rest on a further run, with no atom moved. All the others leave it out.", "The hull is built from a list of measured and predicted phases of these elements, in the same method. Most of those were relaxed by a learned potential and then loosely by DFT, which in a few left the potential's cell as it was.", "In our tests the cohesive energies of 22 transition metals missed by 0.4 eV per atom on average, and a compound carries its elements' errors in proportion.", "The formation energy leaves out zero-point energy, which matters with so much hydrogen.", "The formation energy is relative to fcc Ca, fcc Pt and H₂ molecules.", "The gap in r²SCAN is typically 20 to 30% too narrow, by our tests.", "With spin–orbit coupling a gap in r²SCAN is usually too narrow, so it needn't be nearer the real one than the gap without."], "values": {"formation_energy_eV_per_atom": -0.459, "energy_above_hull_meV_per_atom": 18, "cohesive_energy_eV_per_atom": 3.18, "band_gap_eV": 2.64, "gap_is_direct": false, "least_direct_gap_eV": 3.81, "density_g_per_cm3": 5.38, "volume_Å3_per_atom": 9.3, "magnetic_order": "none", "formation_energy_with_spin_orbit_eV_per_atom": -0.462, "band_gap_with_spin_orbit_eV": 2.4, "least_direct_gap_with_spin_orbit_eV": 3.67, "dimensions_of_bonding": 3, "is_polar": false, "nearest_neighbours_Å": {"Pt–H": 1.63, "Ca–H": 2.56}, "neighbours": {"Ca": "12 H at 2.56 Å", "Pt": "6 H at 1.63 Å [PtH₆ octahedron]", "H": "1 Pt at 1.63 Å and 2 Ca at 2.56 Å"}, "shortest_distances_of_other_pairs_Å": {"Ca–Pt": 3.34}, "lowest_mixture_of_other_formulas": [{"formula": "CaPtH5", "space_group": "Immm", "share_of_atoms": 0.875, "formation_energy_eV_per_atom": -0.51, "structure_is_from": "Alexandria"}, {"formula": "H2", "share_of_atoms": 0.125}], "energy_above_that_mixture_meV_per_atom": -12}, "structure": {"cell": {"a": 4.621, "c": 12.071}, "sites": [["Ca", "3a", 0, 0, 0], ["Pt", "3b", 0, 0, 0.5], ["H", "18h", 0.1652, 0.8348, 0.2424]], "relaxed_in": "r²SCAN", "before_relaxation": {"source": "a calculated one, made by putting other elements into a structure from the Materials Project or the Crystallography Open Database and relaxing it with the learned potential PET-OMat", "space_group": "R-3m", "cell": {"a": 4.627, "c": 12.337}, "sites": [["Ca", "3a", 0, 0, 0], ["Pt", "3b", 0, 0, 0.5], ["H", "18h", 0.1639, 0.8361, 0.2414]]}}, "notes_on_the_results": {"notes": ["Through its 12 H, Ca shares edges with 6 Ca and 6 Pt. Through its 6 H, Pt shares edges with 6 Ca.", "The crystal lies 18 meV per atom above another structure of this formula, one from our own calculations in space group F-43m. That structure has a formation energy of −0.476 eV per atom and 11.2 Å³ per atom, and is listed with 8 atoms in its primitive cell. On its own mesh of k-points, that structure's gap is 3.6 eV in r²SCAN.", "The relaxed crystal is itself among the listed phases, one from Alexandria.", "No moments survive from a start with parallel spins.", "The band gap is indirect, from Γ to the zone-boundary point k = (0, 0.5, 1). The least direct gap lies at a point near k = (0, 0.2, 0.09). Here k is in the reciprocal axes of the conventional cell."]}, "run_times": {"relaxation_and_ground_state": ["r²SCAN single point, 3 runs (8 atoms): from 4 s (108 k-points) to 6 s (5×5×5 k-mesh, spin-polarised) on 4 vCPUs (Intel Xeon), summing to 15 s.", "r²SCAN relaxation (8 atoms, 5×5×5 k-mesh, 7 steps): 5 s on 4 vCPUs (AMD EPYC).", "r²SCAN single point with band energies, 3 runs (8 atoms, 5×5×5 k-mesh): from 4 s (bands at 22 k-points) to 7 s (bands at 101 k-points) on 4 vCPUs (Intel Xeon), summing to 16 s.", "r²SCAN+SOC single point with band energies (8 atoms, 108 k-points, bands at 11 k-points): 6 s on 4 vCPUs (Intel Xeon).", "r²SCAN+SOC single point with band energies (8 atoms, 108 k-points, with a search for the band edges over many further k-points): 4 s on 16 vCPUs (Intel Xeon).", "Together these used 3.9 vCPU-minutes."]}}